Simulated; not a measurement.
{"formula": "SrCaAg2P2", "space_group": "P-3m1", "property": "infrared spectrum", "method": {"name": "r²SCAN, from the harmonic vibrations at Γ and the Born charges", "program": "dft", "known_error": "In our tests of r²SCAN on 200 measured infrared and Raman lines of 41 crystals, half of the frequencies were within 1.6% and nine in ten within 7%, soft ones worst, but no intensity was compared with a measurement."}, "notes": ["By symmetry, the optical modes are 2A1g + 2Eg, seen in Raman spectra alone; and 3A2u + 3Eu, seen in infrared spectra alone.", "Only a few kinds of bond are examined in naming a mode's motion, so it may also stretch others.", "The lines are at their harmonic, transverse frequencies. Stability away from Γ wasn't calculated. Intensities are areas, averaged over directions and for a mole of the formula as it's written. A relative one has the largest as 100, and is null where symmetry forbids the line. Brackets give the direction of the field that is absorbed. Only the main shares of the kinetic energy are given."], "structure": {"cell": {"a": 4.366, "c": 8.008}, "sites": [["Sr", "1a", 0, 0, 0], ["Ca", "1b", 0, 0, 0.5], ["Ag", "2d", "1/3", "2/3", 0.2678], ["P", "2d", "1/3", "2/3", 0.7399]], "relaxed_in": "r²SCAN", "starting_structure": "a calculated one from the Open Quantum Materials Database"}, "values": {"infrared_active_lines": 6, "strongest_line_cm-1": 243, "its_intensity_km_per_mol": 1423, "total_intensity_km_per_mol": 2586, "highest_polar_longitudinal_frequency_cm-1": 286, "lines": [{"frequency_cm-1": 78, "symmetry": "Eg", "relative_intensity": null, "raman_active": true, "kinetic_energy": "Ag 85%, P 15%"}, {"frequency_cm-1": 80, "symmetry": "A2u (∥ c)", "relative_intensity": 23, "raman_active": false, "kinetic_energy": "P 69%, Ag 29%"}, {"frequency_cm-1": 83, "symmetry": "A1g", "relative_intensity": null, "raman_active": true, "kinetic_energy": "Ag 100%"}, {"frequency_cm-1": 101, "symmetry": "Eu (⊥ c)", "relative_intensity": 3, "raman_active": false, "kinetic_energy": "Sr 76%"}, {"frequency_cm-1": 138, "symmetry": "A2u (∥ c)", "relative_intensity": 27, "raman_active": false, "kinetic_energy": "Sr 63%, Ag 17%"}, {"frequency_cm-1": 149, "symmetry": "Eu (⊥ c)", "relative_intensity": 21, "raman_active": false, "kinetic_energy": "Ca 81%, Ag 17%"}, {"frequency_cm-1": 178, "symmetry": "A1g", "relative_intensity": null, "raman_active": true, "kinetic_energy": "P 100%"}, {"frequency_cm-1": 219, "symmetry": "A2u (∥ c)", "relative_intensity": 7, "raman_active": false, "kinetic_energy": "Ca 83%, Sr 15%"}, {"frequency_cm-1": 243, "symmetry": "Eu (⊥ c)", "relative_intensity": 100, "raman_active": false, "kinetic_energy": "P 83%, Ag 16%", "motion": "stretches Ag–P"}, {"frequency_cm-1": 252, "symmetry": "Eg", "relative_intensity": null, "raman_active": true, "kinetic_energy": "P 85%, Ag 15%", "motion": "stretches Ag–P"}]}, "ground_state": {"method": "r²SCAN", "program": "dft", "energy_above_hull_meV_per_atom": 11, "magnetic_order": "none"}, "notes_on_the_results": {"notes": ["The Born charges, as means over directions and each element's atoms, are 2.58 for Sr, 2.44 for Ca, 0.65 for Ag and −3.17 for P. A line's dipole needn't follow from the mean Born charges, since their principal values run from 0.22 to 0.87 for Ag.", "The remaining notes are on the crystal's structure and ground state.", "At its size, the gap in r²SCAN is typically 20 to 40% too narrow, by our tests, and can be under half the real one."]}, "run_times": {"this_property": ["r²SCAN DFPT Γ-point phonons, permittivity and Born charges with their ground state (6 atoms, 375 k-points, further k-points of its own for the field's response): 66 s on 16 vCPUs (AMD EPYC)."]}}